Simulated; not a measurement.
{"formula": "AgPdSbO4", "space_group": "Imma", "property": "effective masses", "method": {"name": "r²SCAN without spin–orbit coupling or phonons, as the bare bands' conductivity masses, averaged over each edge's carriers at 300 K", "program": "The DFT code and BoltzTraP2 26.3.1"}, "notes": ["A carrier's mass is the harmonic mean over directions.", "The distance to the next band is the least at one k-point, among the states within 0.1 eV of the edge.", "The remaining notes are on the crystal's structure and ground state.", "r²SCAN puts Cu's and Ag's filled d levels too high, so such a compound's gap is typically 0.8 to 1.5 eV too narrow, and can close."], "caution": "Some of these results are doubtful; see the notes after them.", "structure": {"cell": {"a": 5.742, "b": 6.08, "c": 10.88}, "sites": [["Ag", "4e", 0, 0.25, 0.6733], ["Pd", "4c", 0.25, 0.25, 0.25], ["Sb", "4a", 0, 0, 0], ["O", "8h", 0, 0.037, 0.1857], ["O", "8i", 0.2264, 0.25, 0.9849]], "relaxed_in": "r²SCAN", "starting_structure": "a calculated one from the Alexandria database"}, "values": {"electron_mass_mₑ": 0.39, "electron_masses_by_direction_mₑ": {"along b": 0.28, "along a": 0.43, "along c": 0.53}, "electron_density_of_states_mass_mₑ": 0.39, "effective_density_of_conduction_states_at_300_K_per_cm3": 6.2e+18, "conduction_bottom_at": "Γ", "distance_to_the_next_conduction_band_eV": 0.86, "hole_mass_mₑ": 1.7, "hole_masses_by_direction_mₑ": {"along a": 0.77, "along c": 2.9, "along b": 11}, "hole_density_of_states_mass_mₑ": 2.7, "effective_density_of_valence_states_at_300_K_per_cm3": 1.1e+20, "valence_top_at": "Γ", "distance_to_the_next_valence_band_eV": 0.41}, "ground_state": {"method": "r²SCAN", "program": "dft", "energy_above_hull_meV_per_atom": 100, "magnetic_order": "none"}, "notes_on_the_results": {"notes": ["The gap of these bands, 0.43 eV, is well under HSE06's with spin–orbit coupling, 1.59, so a light band's mass is probably too light."], "on_the_method": {"known_error": "These bands' gap is far from HSE06's, which our tests don't cover, and a light band's mass can then be off by a factor of two or more."}}, "run_times": {"this_property": ["r²SCAN single point with band energies (14 atoms, 128 k-points, bands at 58 k-points): 24 s on 4 vCPUs (AMD EPYC).", "r²SCAN single point with band energies, 5 runs (14 atoms, 128 k-points): from 9 s (bands at 85 k-points) to 19 s (bands at 320 k-points) on 16 vCPUs (AMD EPYC), summing to 70 s.", "BoltzTraP2, band interpolation and Boltzmann transport (14 atoms, 3 bands, 527 irreducible k-points): 19 s on 4 vCPUs (AMD EPYC).", "Together these used 22 vCPU-minutes."]}}